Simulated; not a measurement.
{"formula": "HfTa4Ir5", "space_group": "P4/mmm", "property": "relaxed structure and formation energy", "method": {"name": "r²SCAN", "program": "dft", "known_error": "On alloys and other crystals with few anions or none in our tests, it missed measured formation enthalpies by 0.05 eV per atom and volumes by 1.5% on average. Its competing phases and elements may have used any of our builds. Put on one zero, their energies agreed within 0.13 meV per atom in nine of ten, but about one magnetic run in fifty ended in another state."}, "notes": ["A learned potential took the relaxation's first steps, and DFT finished it. No distortion of lower symmetry was looked for, except any that an order of spins or orbitals brings, so the crystal may be unstable against one.", "The values with spin–orbit coupling rest on a further run, with no atom moved. All the others leave it out.", "The hull is built from a list of measured and predicted phases of these elements, in the same method. Most of those were relaxed by a learned potential and then loosely by DFT, which in a few left the potential's cell as it was.", "In our tests the cohesive energies of 22 transition metals missed by 0.4 eV per atom on average, and a compound carries its elements' errors in proportion.", "The states at the Fermi level are averaged over about 0.1 eV.", "A label such as Ta1 counts that element's sites, in the structure's order.", "The formation energy is relative to hcp Hf, bcc Ta and fcc Ir.", "Our list of phases has no other structure of this formula, so none was compared."], "values": {"formation_energy_eV_per_atom": -0.682, "energy_above_hull_meV_per_atom": 51, "cohesive_energy_eV_per_atom": 8.06, "band_gap_eV": 0.0, "states_at_fermi_level_per_eV_per_atom": 0.71, "unenhanced_sommerfeld_coefficient_mJ_per_K2_per_mol_of_atoms": 1.67, "density_g_per_cm3": 19.24, "volume_Å3_per_atom": 16.08, "magnetic_order": "none", "formation_energy_with_spin_orbit_eV_per_atom": -0.687, "band_gap_with_spin_orbit_eV": 0.0, "states_at_fermi_level_with_spin_orbit_per_eV_per_atom": 0.73, "dimensions_of_bonding": 3, "is_polar": false, "nearest_neighbours_Å": {"Ta–Ir": 2.77, "Hf–Ir": 2.84}, "neighbours": {"Hf": "8 Ir at 2.84 Å and 4 Hf at 2.90 Å [cuboctahedron]", "Ta1": "8 Ir (4 at 2.77 and 4 at 2.80 Å) and 4 Ta at 2.90 Å [cuboctahedron]", "Ta2": "8 Ir (4 at 2.80 and 4 at 2.81 Å) and 4 Ta at 2.90 Å [cuboctahedron]", "Ir1": "8 Ta at 2.80 Å and 4 Ir at 2.90 Å [cuboctahedron]", "Ir2": "4 Ta at 2.77 Å, 4 Hf at 2.84 Å and 4 Ir at 2.90 Å [cuboctahedron]", "Ir3": "8 Ta (4 at 2.80 and 4 at 2.81 Å) and 4 Ir at 2.90 Å [cuboctahedron]"}, "shortest_distances_of_other_pairs_Å": {"Hf–Ta": 3.83}, "lowest_mixture_of_other_formulas": [{"formula": "TaIr", "space_group": "Cmcm", "share_of_atoms": 0.8, "formation_energy_eV_per_atom": -0.652, "structure_is_by_analogy": true}, {"formula": "HfIr", "space_group": "Cmcm", "share_of_atoms": 0.2, "formation_energy_eV_per_atom": -1.053, "structure_is_by_analogy": true}], "energy_above_that_mixture_meV_per_atom": 51}, "structure": {"cell": {"a": 2.903, "c": 19.085}, "sites": [["Hf", "1a", 0, 0, 0], ["Ta", "2g", 0, 0, 0.2006], ["Ta", "2g", 0, 0, 0.4003], ["Ir", "1d", 0.5, 0.5, 0.5], ["Ir", "2h", 0.5, 0.5, 0.1028], ["Ir", "2h", 0.5, 0.5, 0.3001]], "relaxed_in": "r²SCAN", "before_relaxation": {"source": "a calculated one from the Alexandria database", "space_group": "P4/mmm", "cell": {"a": 2.935, "c": 19.003}, "sites": [["Hf", "1a", 0, 0, 0], ["Ta", "2g", 0, 0, 0.2005], ["Ta", "2g", 0, 0, 0.4001], ["Ir", "1d", 0.5, 0.5, 0.5], ["Ir", "2h", 0.5, 0.5, 0.1018], ["Ir", "2h", 0.5, 0.5, 0.3]]}}, "notes_on_the_results": {"notes": ["The TaIr in the mixture lies 11 meV per atom below a measured form, which is in space group Pmma (COD 1523600).", "No lower state came from starting with parallel or opposed spins."]}, "run_times": {"relaxation_and_ground_state": ["The learned potential PET-MAD, first guess at the structure, which DFT may not use (10 atoms): 18 s on 4 vCPUs (AMD EPYC).", "r²SCAN single point, 18 runs: from 9 s (10 atoms, 288 k-points, light settings) to 35 s (10 atoms, 196 k-points, spin-polarised, light settings) on 4 vCPUs, summing to 6.0 min.", "r²SCAN single point, 4 runs (20 atoms, spin-polarised, light settings): from 12 s to 21 s (both of those: 121 k-points) on 16 vCPUs, summing to 63 s.", "r²SCAN relaxation (10 atoms, 242 k-points, 5 steps): 19 s on 4 vCPUs (AMD EPYC).", "r²SCAN relaxation (10 atoms, 576 k-points, 5 steps): 14 s on 16 vCPUs (AMD EPYC).", "r²SCAN single point with band energies (10 atoms, 288 k-points, bands at 155 k-points): 26 s on 16 vCPUs (Intel Xeon).", "r²SCAN single point with density of states (10 atoms, 100 k-points, 800-point k-mesh for the density of states): 16 s on 4 vCPUs (AMD EPYC).", "r²SCAN+SOC single point with density of states (10 atoms, 100 k-points, 800-point k-mesh for the density of states): 19 s on 16 vCPUs (AMD EPYC).", "Together these used 60 vCPU-minutes."]}}